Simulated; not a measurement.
{"formula": "Na2TlNpBr6", "space_group": "R3", "property": "refractive index and optical absorption", "method": {"name": "r²SCAN+rVV10 by independent particles, moved to HSE06's gap, without excitons, local fields, phonons or spin–orbit coupling", "program": "dft", "known_error": "We have no test on magnets, and in our tests on 54 other crystals with direct gaps over 1.2 eV, it missed the refractive index measured below the gap by 3% on average."}, "notes": ["In a magnet one shift for all transitions is crude, and those within an ion's own shell, which colour many such crystals, are missing. With Tl and Np, spin–orbit coupling could lower the edge by anything from almost nothing to about 1.2 eV, and no value from this spectrum is corrected for that. If p, d or f levels of Tl and Np form a band edge, spin–orbit coupling mixes them, which can brighten a weak or forbidden transition, though not one that parity forbids, and can shrink the spread between polarisations. r²SCAN+rVV10 misplaces the f levels of Np, so the transitions from or to them are unreliable.", "Spin–orbit coupling, which is left out, splits a partly filled f shell, and may change the gap and this spectrum markedly.", "The onsets share the error of HSE06's gap. We have no test on such magnets, and in our tests on four magnetic dioxides of actinides HSE06 missed the measured gap by 0.3 eV on average.", "The remaining notes are on the crystal's structure and ground state.", "A partly filled 5f shell has several states in r²SCAN, and a calculation can end in one that is up to 0.1 eV per atom above the lowest, with another gap and another ranking of the magnetic orders.", "The ground state's moments on neptunium are the spins alone, without the orbital moments that spin–orbit coupling brings. The real moments on neptunium, and their order, may be quite different, or they may vanish.", "r²SCAN puts the filled 5f levels of neptunium too high and the empty ones too low, so the real gap may be much wider than r²SCAN's, as it was by 1.5 to 2 eV in our tests of three dioxides.", "r²SCAN+rVV10 can choose the wrong magnetic order, or give one to a crystal that really has none."], "caution": "Some of these results are doubtful; see the notes after them.", "values": {"refractive_index_at_long_wavelengths": 1.79, "electronic_permittivity": 3.19, "refractive_index_at_589_nm": 1.82, "birefringence_at_long_wavelengths": 0.004, "birefringence_at_589_nm": 0.008, "abbe_number": 32, "onset_of_direct_absorption_at_1_per_μm_eV": 4.83, "onset_above_band_gap_eV": 1.05, "onset_of_direct_absorption_at_10_per_μm_eV": 4.94, "direct_absorption_at_589_nm_per_μm": 0, "efficiency_of_an_ideal_solar_cell_0.5_μm_thick_by_direct_absorption_percent": 0.1}, "structure": {"cell": {"a": 7.488, "c": 20.487}, "sites": [["Na", "3a", 0, 0, 0], ["Na", "3a", 0, 0, 0.4857], ["Tl", "3a", 0, 0, 0.1995], ["Np", "3a", 0, 0, 0.6788], ["Br", "9b", -0.0063, 0.3381, 0.417], ["Br", "9b", 0.0138, 0.6037, 0.2522]], "relaxed_in": "r²SCAN+rVV10", "starting_structure": "a calculated one from the Alexandria database"}, "ground_state": {"method": "r²SCAN+rVV10", "program": "dft", "energy_above_hull_meV_per_atom": 60, "magnetic_order": "ferromagnetic", "kind_of_order_is_decided_in_this_method": false}, "notes_on_the_results": {"notes": ["Every transition is moved up by 1.86 eV, which makes the least direct gap 3.80 eV, as in HSE06. That is also its band gap, to within 0.02 eV.", "The transition across r²SCAN+rVV10's least direct gap, at Γ, is forbidden or nearly so: its Kane energy 2|p|²/m is under 0.01 eV. No transition at that point up to 3.0 eV higher has a mean Kane energy of 1 eV.", "Direct absorption that is under 1 per μm, but can still matter in a thick piece, begins at the least direct gap of 3.80 eV.", "Some polarisation reaches 1 per μm at 4.03 eV, but from 4.07 to 4.82 eV none does, and only at 4.86 eV do they all. By axis, it is first reached at 4.86 eV across c and 4.03 eV along c. In between, the strongest absorption falls back to 0.00 per μm, at 4.36 eV.", "Up to 11 eV, the mean ε₂, smoothed by 0.1 eV, has peaks of 1.5 at 5.1 eV and 5.5 at 7.8 eV.", "A weaker band lies below the main absorption, and the onset at 1 per μm may be either's.", "The remaining notes are on the crystal's structure and ground state.", "The magnetic order is undecided, since the lowest states are too close to rank with confidence. The spins lie 7.5 Å or more apart and hardly couple, so they would be paramagnetic at all but the lowest temperatures."]}, "run_times": {"this_property": ["HSE06 single point with band energies, 2 runs (10 atoms, 25 k-points, bands at 3 k-points, spin-polarised): 3.0 to 6.0 min each on 16 vCPUs (Intel Xeon).", "PBEsol+U single point, 2 runs (10 atoms, 2×2×2 k-mesh, spin-polarised): 11 to 89 s each on 4 vCPUs (Intel Xeon).", "PBEsol+U search for the lowest filling of the orbitals (10 atoms, 2×2×2 k-mesh, spin-polarised, light settings): 64 s on 4 vCPUs (Intel Xeon).", "r²SCAN+rVV10 single point with independent-particle optics, 2 runs (10 atoms, 128 k-points, spin-polarised): 1.9 min (1 k-point for the optics, 33 empty bands) and 7.7 min (70 empty bands, k·p interpolation between the k-points) on 16 vCPUs (Intel Xeon).", "Together these used 5.1 vCPU-hours."]}}